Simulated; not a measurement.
{"title": "On bare α-Al₂O₃(0001), one Al atom takes 2 SCH₃", "sort": "removal by an acid", "process": "A model of a step in thermal atomic layer etching. Materials and reagents are varied systematically, so this pair needn't be a known or workable etch.", "surface": "bare α-Al₂O₃(0001). The reacting atom is one of the top Al atoms, chosen for its low coordination. It starts with 3 O as neighbours.", "notation": "Each energy is that of its equation's right side less the left, so it's negative where energy is released. What isn't in square brackets is a gas.", "series": [{"series": "On oxides, a metal atom takes 2 SCH₃", "what_changes": "the surface", "here": "bare α-Al₂O₃(0001)"}, {"series": "On bare α-Al₂O₃(0001), one Al atom takes 2 of an anionic ligand", "what_changes": "the ligand", "here": "SCH₃"}, {"series": "On bare α-Al₂O₃(0001), one Al atom takes one SCH₃ after another", "what_changes": "their number", "here": 2}], "method": {"slab": "The slab was cut from the bulk crystal, with 4 Al–O₃–Al layers, of which the lowest is held. Its back is bare and relaxed. For this record DFT relaxed all but the 35 held atoms of the slab's 140 (Al₅₆O₈₄), in a periodic cell of 12.58 by 12.58 Å at 120° (1.37 nm²) that is 27.5 Å high.", "dft": "Plane-wave PAW DFT in our DFT code, with a cutoff of 570 eV (around which the plane waves fade out), the Γ point alone, Gaussian smearing of 0.02 eV and a dipole correction. Each gas is one molecule in a box, at the same cutoff. Structures were converged on r²SCAN+rVV10's own forces, to 0.03 eV/Å unless a doubt says otherwise, by our optimiser, in which a learned potential only chooses the next point. Each energy is then a single point with a search for lower electronic states, magnetic ones included. The values in HSE06-D3(BJ), rev-vdW-DF2, RPBE and ωB97M-V are such single points on r²SCAN+rVV10's structures, and not those methods' own minima or saddles. RPBE has no dispersion term, so can put a state that dispersion binds, as it does a large adsorbed molecule, far too high.", "search": "Each changed surface was searched with the potential PET-MAD-S 1.6, learned from r²SCAN without spin, with D3(BJ) added, in 432 to 624 relaxations from random starts, short hot dynamics, ligands placed anew, hops of anions and hops of protons. Only forms in which every ligand is whole and bonded to the reacting atom, and no other metal atom has moved by over 1.6 Å, were counted. Those counts include a deeper search, from new starts and with more moves of anions, for the surface with 1 SCH₃ on its Al atom and 1 H on its O atoms and the surface with 2 SCH₃ on its Al atom and 2 H on its O atoms. Molecules' shapes and spins were searched with the learned potential OrbMol-v2. DFT relaxed the lowest one or few of each, and its own lowest is given. A lower form may exist."}, "known_errors": ["This sort missed our check against whether acetylacetone etches oxide powders continuously, a little or not at all, which tests only an order. Over 9 cases, the energy of an atom's whole removal from one flat face in r²SCAN+rVV10 put 7 of 20 like pairs (35%) in the measured order, where the mark was 75% and chance gives 50%. So these energies alone don't tell which oxides an acid etches. No other acid was tested. Split afterwards, 4 of 6 pairs of one valence were right, but only 3 of the other 14. The likely reason is that these energies lack the entropy of the gas that is used up, and so favour a metal that takes more ligands.", "A search with twice the effort and another seed led DFT to a form of one of the changed surfaces over 0.1 eV lower in 11 of 46 repeated cases (by up to 1.33 eV). Those repeats were made without any deeper search. On halides, slabs with 1.5 to 2.1 times the atoms changed 12 cases' energies by 0.076 eV on average (2.1% of their mean size), and by at most 0.22. VASP, on the same structures and where it found the same total moments, changed 26 cases' energies by 0.035 eV on average (1.3% of their mean size), and by at most 0.18. A finer k-mesh changed 24 cases' energies by 0.007 eV on average (0.2% of their mean size), and by at most 0.08.", "With two or more ligands on the atom, one search alone can miss a far lower form. ", "Molecules and crystals passed our check of the changes between like cases, against measured or tabulated enthalpies, which include the vibrations that these energies lack. r²SCAN+rVV10's mean errors, with their shares of the enthalpies' mean size, were 0.17 eV (5%) for 19 sublimations of halides, 0.10 eV (9%) for 13 gaseous dimers and adducts, 0.31 eV (33%) for 9 gas reactions that each exchange two to four F for Cl (half of it from InF₃ alone) and 0.33 eV (35%) for 4 reactions that form gaseous acetylacetonates. In the first two groups its values mostly lie above the enthalpies. On r²SCAN+rVV10's structures the four shares were 4, 8, 50 and 52% in HSE06-D3(BJ); 11, 10, 39 and 46% in rev-vdW-DF2; 43, 42, 41 and 53% in RPBE; 4, 5, 35 and 24% in ωB97M-V.", "Energies are electronic ones, extrapolated to no smearing, with no zero-point, thermal or entropy terms and no spin–orbit coupling. They hold for this slab and coverage, and the slab's size wasn't varied for this case.", "These are differences between minima. No barrier was calculated, nor any decomposition of the ligands, and each gas is the one written molecule, though some would condense or form larger ones."], "values": [{"quantity": "energy to take up the last ligand from its acid", "definition": "[the surface with 1 SCH₃ on its Al atom and 1 H on its O atoms] + CH₃SH → [the surface with 2 SCH₃ on its Al atom and 2 H on its O atoms]", "eV": {"r²SCAN+rVV10": -2.15, "HSE06-D3(BJ)": -2.27, "rev-vdW-DF2": -1.99, "RPBE": -1.32, "ωB97M-V": -2.03}, "agreement": "The 4 methods with dispersion agree on the sign, and span 0.28 eV, or 13% of r²SCAN+rVV10's value. RPBE, without dispersion, has the same sign as r²SCAN+rVV10."}], "notes": ["With 2 SCH₃, the Al atom has moved 3.0 Å from its site."], "states": {"about": "All of these are r²SCAN+rVV10's, unless a key names another method. An atom's number is its place in the cell, and a bonded neighbour is any atom within about 1.3 times the sum of the covalent radii. A slab's gap and edges are those of the whole thin slab at its k-points, surface states and underside included, so they aren't the material's own. The dipole is the whole cell's, and is positive where its positive end is on top. Numbers differ from state to state. Positions are those of the reacting atom, its ligands and their bonded neighbours, or of the atoms around a vacancy, with the vacuum along +z.", "each": [{"state": "the starting surface", "formula": "Al₅₆O₈₄", "bonded_neighbours_Å": {"Al139": "O130 1.69, O126 1.69, O118 1.69"}, "bonds_that_tie_it_to_the_surface_Å": {"Al139": [1.69, 1.69, 1.69]}, "bader_charges_e": {"Al139": 2.55}, "gap_eV": {"r²SCAN+rVV10": 5.37, "HSE06-D3(BJ)": 6.18}, "band_edges_from_the_vacuum_eV": {"r²SCAN+rVV10": {"highest_filled": -6.65, "lowest_empty": -1.28}, "HSE06-D3(BJ)": {"highest_filled": -7.37, "lowest_empty": -1.19}}, "dipole_e_Å": 0.01, "positions_Å": "O118 10.56 3.56 12.62; O126 8.71 5.81 12.62; O130 7.69 3.08 12.62; Al139 8.98 4.15 12.76"}, {"state": "the surface with 1 SCH₃ on its Al atom and 1 H on its O atoms", "formula": "Al₅₆CH₄SO₈₄", "other_starts_relaxed_by_dft_lie_higher_by_eV": [0.0, 0.13, 0.14], "bonded_neighbours_Å": {"Al139": "O126 1.73, O118 1.73, O130 1.90, S141 2.20", "H146": "O130 0.97"}, "bonds_that_tie_it_to_the_surface_Å": {"Al139": [1.73, 1.73, 1.9]}, "ligands'_bonds_to_metal_atoms_Å": ["SCH₃: S141–Al139 2.20"], "rise_from_its_starting_place_Å": 0.57, "bader_charges_e": {"Al139": 2.53, "S141": -0.81, "sum over the ligands": -0.81}, "gap_eV": {"r²SCAN+rVV10": 3.74, "HSE06-D3(BJ)": 4.36}, "dipole_e_Å": -0.41}, {"state": "the surface with 2 SCH₃ on its Al atom and 2 H on its O atoms", "formula": "Al₅₆C₂H₈S₂O₈₄", "other_starts_relaxed_by_dft_lie_higher_by_eV": [0.06, 0.21], "bonded_neighbours_Å": {"Al139": "O118 1.76, O132 1.82, O125 1.89, S143 2.39, S148 2.44", "H141": "O130 0.97", "H142": "O126 0.96"}, "bonds_that_tie_it_to_the_surface_Å": {"Al139": [1.76, 1.82, 1.89]}, "ligands'_bonds_to_metal_atoms_Å": ["SCH₃: S143–Al138 2.32, S143–Al139 2.39", "SCH₃: S148–Al134 2.34, S148–Al139 2.44"], "rise_from_its_starting_place_Å": 1.01, "bader_charges_e": {"Al139": 2.5, "S143": -0.87, "S148": -0.87, "sum over the ligands": -1.57}, "gap_eV": {"r²SCAN+rVV10": 5.22, "HSE06-D3(BJ)": 6.02}, "band_edges_from_the_vacuum_eV": {"r²SCAN+rVV10": {"highest_filled": -6.42, "lowest_empty": -1.2}, "HSE06-D3(BJ)": {"highest_filled": -7.08, "lowest_empty": -1.06}}, "dipole_e_Å": 0.11, "positions_Å": "O118 10.58 3.40 12.66; O125 9.69 1.12 12.60; O126 8.72 5.74 12.58; O130 7.72 3.09 12.60; O132 12.21 1.50 12.71; Al134 13.53 2.65 13.17; Al138 9.88 -0.58 13.14; Al139 10.84 2.06 13.77; H141 8.42 3.75 12.67; H142 8.89 5.98 13.49; S143 10.15 0.32 15.27; C144 11.72 -0.39 15.87; H145 12.12 0.27 16.63; H146 11.49 -1.37 16.30; H147 12.42 -0.50 15.05; S148 12.56 2.85 15.29; C149 12.41 4.66 15.46; H150 13.38 5.11 15.26; H151 11.68 5.05 14.76; H152 12.11 4.87 16.49"}, {"state": "CH₃SH", "formula": "CH₄S", "bonded_neighbours_Å": {"H1": "S2 1.34"}, "bader_charges_e": {"H1": -0.06, "S2": 0.02}}]}, "run_times": ["r²SCAN+rVV10 relaxation in our DFT code, with the learned potential PET-MAD choosing the steps, 8 runs (140 to 152 atoms): 36 to 859 s each on 16 vCPUs (AMD EPYC, Intel Xeon).", "r²SCAN+rVV10 single point in our DFT code, with a search for lower electronic states, 8 runs (140 to 152 atoms): 47 to 155 s each on 16 vCPUs (AMD EPYC, Intel Xeon, Intel Xeon 6975P-C).", "search for low forms with the learned potential PET-MAD and D3(BJ), 6 runs (142 to 152 atoms): 1,323 to 5,005 s each on 16 vCPUs (AMD EPYC, Intel Xeon).", "search for low forms with the learned potential PET-MAD and D3(BJ) (140 atoms): 2,277 s on 32 vCPUs (Intel Xeon).", "rev-vdW-DF2 single point in our DFT code, with a search for lower electronic states, 3 runs (140 to 152 atoms): 32 to 106 s each on 16 vCPUs (AMD EPYC, Intel Xeon, Intel Xeon 6975P-C).", "RPBE single point in our DFT code, with a search for lower electronic states, 3 runs (140 to 152 atoms): 20 to 62 s each on 16 vCPUs (AMD EPYC, AMD EPYC 9755).", "HSE06-D3(BJ) single point in our DFT code, with a search for lower electronic states (140 atoms): 16 s on one H200.", "ωB97M-V single point in our DFT code, with a search for lower electronic states (140 atoms): 20 s on one H200.", "HSE06-D3(BJ) single point in our DFT code, with a search for lower electronic states, 2 runs (146 to 152 atoms): 15 to 21 s each on one H100.", "ωB97M-V single point in our DFT code, with a search for lower electronic states, 2 runs (146 to 152 atoms): 28 to 33 s each on one H100.", "search for a molecule's low forms with the learned potential OrbMol-v2 (6 atoms): 11 s on 8 vCPUs (AMD EPYC).", "r²SCAN+rVV10 relaxation of a molecule in our DFT code, with the learned potential OrbMol-v2 choosing the steps (6 atoms): 18 s on 16 vCPUs (AMD EPYC).", "r²SCAN+rVV10 single point of a molecule in our DFT code, with a search for lower electronic states (6 atoms): 41 s on 8 vCPUs (AMD EPYC).", "rev-vdW-DF2 single point of a molecule in our DFT code, with a search for lower electronic states (6 atoms): 25 s on 8 vCPUs (AMD EPYC).", "RPBE single point of a molecule in our DFT code, with a search for lower electronic states (6 atoms): 13 s on 8 vCPUs (AMD EPYC).", "HSE06-D3(BJ) single point of a molecule in our DFT code, with a search for lower electronic states (6 atoms): 25 s on 8 vCPUs (AMD EPYC).", "ωB97M-V single point of a molecule in our DFT code, with a search for lower electronic states (6 atoms): 85 s on 8 vCPUs (AMD EPYC)."]}